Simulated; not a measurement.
{"formula": "Co5Ni", "space_group": "P-62m", "property": "magnetic moments under pressure", "method": {"name": "r²SCAN, from cells of slightly less and more volume with the shape and atoms relaxed, at 0 K", "program": "dft", "known_error": "In our tests of r²SCAN on three strongly magnetic metals, the net moment's fall with pressure was within 12% of the measured one in two of them, but three times too small in YFe₂, and in 29 crystals whose d ln m/d ln V was 1 or more, another meta-GGA found no magnetic order in half, and typically differed by a factor of two in the rest."}, "notes": ["The remaining notes are on the crystal's structure and ground state.", "r²SCAN puts the magnetic metals Cr, Fe and Co too low in energy beside many of their compounds, so one that has been made can seem unstable, most of all where that element is among its competing phases.", "r²SCAN can give a metal moments that are too large, or that the real one lacks, and can choose the wrong order."], "structure": {"cell": {"a": 4.286, "c": 3.997}, "sites": [["Co", "2c", "1/3", "2/3", 0], ["Co", "3g", 0.3331, 0, 0.5], ["Ni", "1a", 0, 0, 0]], "relaxed_in": "r²SCAN", "starting_structure": "a calculated one from the Alexandria database"}, "values": {"log_moment_slope_with_log_volume": 0.55, "hydrostatic_bulk_modulus_GPa": 227}, "ground_state": {"method": "r²SCAN", "program": "dft", "energy_above_hull_meV_per_atom": 23, "magnetic_order": "ferromagnetic"}, "notes_on_the_results": {"notes": ["With 2% less and more volume (steps of 0.02 in ln V), and the shape and atoms relaxed, in the same magnetic order, the pressure changes by +4.79 and −4.29 GPa, which is a bulk modulus of 227 GPa. Each 1% of volume changes a by 0.34% and c by 0.33%.", "The integral of the spin density's size, which is 1.88 μB per atom, changes by −1.03% when squeezed and by +1.16% when stretched, so d ln m/d ln V is 0.55. The net moment changes by −0.075 and +0.095 μB per formula unit."]}, "run_times": {"this_property": ["r²SCAN relaxation in a fixed cell, 5 runs (6 atoms, 1,872 k-points, spin-polarised): from 16 s (1 step) to 18 s (3 steps) on 16 vCPUs (AMD EPYC), summing to 84 s."]}}